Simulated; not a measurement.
{"formula": "CuPt2S4", "space_group": "P2/m", "property": "surface energy and band edges", "of": {"face": "(1 0 -1)", "terminations": ["Cu, with 2 S at 0.77 Å beneath it as cut", "S, with Pt2S2 at 0.25 Å beneath it as cut"]}, "method": {"name": "r²SCAN on a slab, with HSE06 for the band edges that are marked so", "program": "dft", "known_error": "In our tests on ten faces, ionisation energies were on average 0.4 eV off in HSE06 and 0.8 in r²SCAN, and up to 1.1 and 1.7 too low (MgO), and seven faces' affinities 0.3 and 0.4 eV off on average, and up to 0.9 and 1.2; the surface energy is untested."}, "notes": ["The band edges given are the crystal's own.", "The surface stress is rough: in our test on one face of a metal, it went from 0.8 to 1.9 N/m with the mesh and the thickness.", "The cut breaks 8.5 Pt–S (2.39 to 2.92 Å) and 4.3 Cu–S (2.33 to 2.37 Å) bonds per nm², for the two new faces together.", "The slab's two sides differ, so its energy and stress are their means, and any pair of numbers is in the order of the terminations.", "The slab is bare and stoichiometric. A learned potential (PET-OMat) chose its cut and starting positions, from which r²SCAN relaxed it, with its middle held. A reconstruction may have been missed.", "The values leave out spin–orbit coupling.", "The remaining notes are on the crystal's structure and ground state.", "r²SCAN puts Cu's and Ag's filled d levels too high, so such a compound's gap is typically 0.6 to 1.1 eV too narrow, and can close."], "caution": "Some of these results are doubtful; see the notes after them.", "structure": {"cell": {"a": 6.23, "b": 6.931, "c": 6.417, "beta": 115.22}, "sites": [["Cu", "2m", 0.1612, 0, 0.3577], ["Pt", "1b", 0, 0.5, 0], ["Pt", "1h", 0.5, 0.5, 0.5], ["Pt", "2j", 0.5, 0.2484, 0], ["S", "2m", 0.2468, 0, 0.755], ["S", "2n", 0.2366, 0.5, 0.783], ["S", "4o", 0.2834, 0.2676, 0.2308]], "relaxed_in": "r²SCAN", "starting_structure": "a calculated one from the Materials Project", "slab": {"atoms": 42, "thickness_A": 16.0, "surface_cell": {"a": 6.78, "b": 6.93, "gamma": 90.0}}}, "values": {"mean_surface_energy_J_per_m2": 0.78, "ionisation_energy_eV": [5.51, 5.98], "electron_affinity_eV": [5.25, 5.71], "ionisation_energy_hse06_eV": [6.12, 6.37], "electron_affinity_hse06_eV": [5.21, 5.47], "work_function_eV": [5.29, 5.75], "mean_tensile_surface_stress_averaged_over_directions_N_per_m": -0.6, "outer_atoms_move_out_from_slab_middle_A": [{"Cu": -0.68}, {"S": -0.16}]}, "ground_state": {"method": "r²SCAN", "program": "dft", "energy_above_hull_meV_per_atom": 0, "magnetic_order": "none"}, "notes_on_the_results": {"notes": ["The slab has next to no gap, because its faces have states of their own or charge passes between them. Moments or a larger reconstruction could open a gap and lower the energy.", "HSE06 was run on a mesh that is coarse for a slab with no gap, so its band edges are less sure.", "The surface stress isn't converged with thickness: a thinner slab gives -0.3 N/m.", "Another cut of this face, which the learned potential puts about as low or lower, wasn't calculated to the end or failed a check."]}, "run_times": {"this_property": ["The learned potential PET-OMat, first guess at the structure, which DFT may not use (14 atoms): 11 s on 4 vCPUs (AMD EPYC).", "The learned potential PET-OMat, screening and relaxations of candidate slabs, 3 runs (at most 128 atoms): from 86 s (1 face) to 8.1 min (15 faces) on 16 vCPUs, summing to 11 min.", "r²SCAN single point, 17 runs: from 11 s (14 atoms, 175 k-points) to 2.3 min (42 atoms, 64 k-points, cell with vacuum) on 16 vCPUs, summing to 15 min.", "r²SCAN single point, 6 runs: from 14 s (14 atoms, 5×5×5 k-mesh) to 2.7 min (56 atoms, 15 k-points, cell with vacuum) on 4 vCPUs, summing to 5.1 min.", "r²SCAN single point (14 atoms, 832 k-points): 4 s on one H100 GPU.", "r²SCAN relaxation in a fixed cell, 8 runs (cell with vacuum): from 29 s (28 atoms, 16 k-points, 5 steps) to 2.0 min (42 atoms, 36 k-points, 8 steps) on 16 vCPUs, summing to 8.3 min.", "r²SCAN single point with band energies, 2 runs (cell with vacuum): 1.8 min (42 atoms, 64 k-points, bands at 16 k-points) and 1.9 min (84 atoms, 15 k-points, bands at 14 k-points) on 16 vCPUs (AMD EPYC).", "r²SCAN single point with band energies, 2 runs (14 atoms, bands at 1 k-point): 19 s (90 k-points) and 20 s (72 k-points) on 4 vCPUs (AMD EPYC).", "HSE06 single point with band energies (14 atoms, 72 k-points, bands at 6 k-points): 31 s on 16 vCPUs (AMD EPYC).", "HSE06 single point, 3 runs: from 3.6 min (14 atoms, 72 k-points) to 17 min (28 atoms, 16 k-points, cell with vacuum) on 16 vCPUs (AMD EPYC), summing to 28 min.", "HSE06 single point (56 atoms, 6 k-points, cell with vacuum): 29 min on 32 vCPUs (AMD EPYC).", "Together these used 33 vCPU-hours and 4 s of an H100.", "These runs were for 5 cuts of its faces together."]}}